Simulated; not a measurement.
{"formula": "Ba2Cu3O4Cl2", "space_group": "I4/mmm", "property": "relaxed structure and ground state", "method": {"name": "rev-vdW-DF2", "program": "VASP 6.6.1", "in_general": "The crystal is relaxed with density functional theory in VASP, a plane-wave PAW code, using rev-vdW-DF2, a nonlocal van der Waals functional, with spin. DFT starts from a learned potential's guess (PET-MAD or PET-OMat) where that lies near the starting structure, and from the starting structure too where the guess goes far. A few collinear magnetic orders are tried wherever a moment survives, and the relaxation keeps the starting symmetry unless such an order lowers it. All this is at 0 K, for perfectly ordered crystals, without zero-point energy, spin–orbit coupling or a Hubbard U. VASP gives the energies, forces and stresses, and our own optimiser moves the atoms and the cell, with the stress corrected for the finite cutoff.", "caveats": ["The ground state's runs didn't search the filling of the open d or f shell, so a state of lower energy, perhaps with a gap, may have been missed."]}, "values": {"volume_Å3_per_atom": 19.32, "density_g_per_cm3": 4.69, "formation_energy_eV_per_atom": -1.674, "band_gap_eV": 0.0, "magnetic_order": "ferromagnetic", "net_spin_moment_μB_per_formula_unit": 0.8, "largest_atomic_spin_moment_μB": 0.42}, "structure": {"cell": {"a": 5.532, "c": 13.891}, "sites": [["Ba", "4e", 0, 0, 0.3603], ["Cu", "2a", 0, 0, 0], ["Cu", "4c", 0, 0.5, 0], ["O", "8h", 0.2449, 0.2449, 0], ["Cl", "4d", 0, 0.5, 0.25]], "relaxed_in": "rev-vdW-DF2", "starting_structure": "a measured one from the Crystallography Open Database", "before_relaxation": {"space_group": "I4/mmm", "cell": {"a": 5.517, "c": 13.808}, "sites": [["Ba", "4e", 0, 0, 0.36], ["Cu", "2a", 0, 0, 0], ["Cu", "4c", 0, 0.5, 0], ["O", "8h", 0.25, 0.25, 0], ["Cl", "4d", 0, 0.5, 0.25]]}}, "measured": ["Measured at an unlisted temperature: a = 5.517 Å and c = 13.808 Å (Kipka and Müller-Buschbaum, Zeitschrift für anorganische und allgemeine Chemie, 1976; COD 2002172). The relaxed volume is 1.1% larger. In the measured cell, the relaxed fractional coordinates put every atom within 0.04 Å of its measured place."], "notes_on_the_results": {"notes": ["Relaxed Ba₂Cu₃O₄Cl₂: space group I4/mmm, 11 atoms in the primitive cell, 19.32 Å³ per atom, 4.69 g/cm³", "Neighbours: Ba has 4 O at 2.78 Å and 4 Cl at 3.16 Å. Cu1 has 4 O at 1.92 Å [CuO₄ square]. Cu2 has 4 O at 1.96 Å [CuO₄ square]. O has 3 Cu (1 at 1.92 and 2 at 1.96 Å) and 2 Ba at 2.78 Å. Cl has 4 Ba at 3.16 Å. The shortest Cu–Cu distance is 2.77 Å, Ba–Cu 3.38 Å and Ba–Ba 3.88 Å.", "Formation energy: −1.674 eV per atom, from bcc Ba (space group Im-3m), fcc Cu (space group Fm-3m), O₂ molecules and Cl₂ molecules.", "Magnetism: undecided, since the lowest states are too close to rank with confidence. One has opposed spins and no net moment, and the results here are for another, which is ferromagnetic, with a net moment of 0.80 μB per formula unit (μ₀M = 0.044 T). The moments within atomic spheres, whose radii are about 0.4 of each atom's shortest bond and so grow with it, are Cu1 0.42, O 0.07 μB.", "This is the lowest state found from 12 collinear starts. On the structure relaxed from parallel spins, rougher runs with fewer k-points give the states these energies in meV per magnetic atom, by the share of Cu1–Cu1 pairs that are opposed: none at 5.53 Å and all at 7.97 Å, −1.3; parallel, 0; 3/4 at 5.53 Å and half at 7.97 Å (0.3 μB on Cu), +10.3; all at 5.53 Å and half at 7.97 Å (0.3 μB on Cu), +15.0. With the full k-points, and relaxed only where that promised a gain, the best other state lies within 0.1 meV per magnetic atom of it. The list leaves out the state without moments, which lies at +39. The atoms that count as magnetic here are 1/3 of the Cu.", "Band gap (rev-vdW-DF2): none, so it is a metal. Its electrons could fill whole bands, but these overlap the next by at least 0.93 eV. The density of states at the Fermi level, averaged over about 0.1 eV, is 0.24 per eV per atom. Its spin polarisation is 47%, in favour of the majority spin."]}, "run_times": {"this_calculation": ["VASP, rev-vdW-DF2 single point, 15 runs (11 atoms): from 54 s (75 k-points, light settings) to 3.1 min (256 k-points, spin-polarised, light settings) on 16 vCPUs, summing to 24 min.", "VASP, rev-vdW-DF2 single point, 6 runs (spin-polarised): from 2.3 min (22 atoms, 32 k-points, light settings) to 55 min (44 atoms, 64 k-points, light settings) on 32 vCPUs, summing to 76 min.", "The learned potential PET-OMat, finite-difference Hessian to precondition DFT's relaxation (11 atoms): 12 s on 4 vCPUs (Intel Xeon).", "VASP, rev-vdW-DF2 relaxation (11 atoms, 147 k-points, spin-polarised, 4 steps): 8.3 min on 16 vCPUs (Intel Xeon).", "VASP, rev-vdW-DF2 single point with band energies (11 atoms, 200 k-points, bands at 60 k-points, spin-polarised): 5.0 min on 16 vCPUs (AMD EPYC).", "Together these used 50 vCPU-hours."]}}